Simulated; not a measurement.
{"formula": "MnB4", "space_group": "Immm", "property": "surface energy and work function", "of": {"face": "(0 1 1)", "terminations": ["B, with B at 0.31 Å beneath it as cut", "B, with Mn at 0.48 Å beneath it as cut"]}, "method": {"name": "r²SCAN on a slab", "program": "dft", "known_error": "In our r²SCAN tests on four faces of Fe and Ni, work functions were 0.25 to 1.0 eV too low, and Fe's mean surface energy matched measurement; other magnets' are untested."}, "notes": ["Those differ slightly, which adds to the error of any difference between the runs, and can by itself fail a check.", "The slab was started in the crystal's magnetic order, and no other was tried at the face.", "The surface stress is rough: in our test on one face of a metal, it went from 0.8 to 1.9 N/m with the mesh and the thickness.", "The moments are sizes, for each element's outermost atoms, however deep those lie. Each is within a sphere whose radius is about 0.4 of its atom's shortest bond, so a change in that bond at the face changes the value by that alone.", "The cut breaks 28.8 Mn–B (2.05 to 2.19 Å) and 19.2 B–B (1.70 to 1.87 Å) bonds per nm², for the two new faces together.", "The slab's two sides differ, so its energy and stress are their means, and any pair of numbers is in the order of the terminations.", "The slab is bare and stoichiometric. A learned potential (PET-OMat) chose its cut and starting positions, from which r²SCAN relaxed it, with its middle held. A reconstruction may have been missed, and no other thickness was tried.", "The remaining notes are on the crystal's structure and ground state.", "A real form can lie above another if it is made at high pressure or temperature. DFT can also misrank two forms, as r²SCAN puts rutile above anatase, and hcp Co above bcc.", "r²SCAN can give a metal moments that are too large, or that the real one lacks, and can choose the wrong order."], "caution": "Some of these results are doubtful; see the notes after them.", "structure": {"cell": {"a": 2.947, "b": 4.62, "c": 5.348}, "sites": [["Mn", "2a", 0, 0, 0], ["B", "8l", 0, 0.2029, 0.3408]], "relaxed_in": "r²SCAN", "starting_structure": "a calculated one from the Materials Project", "slab": {"atoms": 30, "thickness_A": 10.5, "surface_cell": {"a": 2.95, "b": 7.07, "gamma": 90.0}}}, "values": {"mean_surface_energy_J_per_m2": 2.85, "work_function_eV": [5.24, 4.89], "mean_tensile_surface_stress_averaged_over_directions_N_per_m": 3.6, "outer_atoms_move_out_from_slab_middle_A": [{"B": -0.06}, {"B": -0.2}], "moment_within_spheres_of_topmost_atoms_μB": [{"Mn": 0.98}, {"Mn": 1.17}], "their_moment_within_spheres_in_the_crystal_μB": [{"Mn": 0.75}, {"Mn": 0.75}]}, "ground_state": {"method": "r²SCAN", "program": "dft", "energy_above_hull_meV_per_atom": 12, "magnetic_order": "antiferromagnetic"}, "notes_on_the_results": {"notes": ["Relaxed in a learned potential, the crystal itself gains a little by distorting, which may have lowered this surface energy by up to 0.12 J/m².", "The remaining notes are on the crystal's structure and ground state.", "The crystal lies 12 meV per atom above another structure of this formula, one from the Materials Project in space group Pnnm."]}, "run_times": {"this_property": ["The learned potential PET-OMat, first guess at the structure, which DFT may not use (10 atoms): 11 s on 4 vCPUs (AMD EPYC).", "The learned potential PET-OMat, screening and relaxations of candidate slabs, 3 runs (at most 96 atoms): from 1.9 min (1 face) to 4.8 min (12 faces) on 16 vCPUs (AMD EPYC), summing to 9.6 min.", "r²SCAN relaxation in a fixed cell (50 atoms, 49 k-points, spin-polarised, cell with vacuum, 6 steps): 5.6 min on 16 vCPUs (Intel Xeon).", "r²SCAN single point, 6 runs (spin-polarised): from 13 s (10 atoms, 2,964 k-points) to 44 s (50 atoms, 110 k-points, cell with vacuum) on 16 vCPUs (AMD EPYC), summing to 2.5 min.", "r²SCAN relaxation in a fixed cell, 2 runs (spin-polarised, cell with vacuum): 18 s (20 atoms, 104 k-points, 5 steps) and 45 s (30 atoms, 78 k-points, 6 steps) on 16 vCPUs (AMD EPYC).", "Together these used 5.0 vCPU-hours.", "These runs were for 3 cuts of its faces together."]}}